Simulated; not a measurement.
{"material": "amorphous Si₆₂P₃₀Y₈ oxide", "nominal_atomic_percent": {"O": 67.85, "P": 9.65, "Si": 19.94, "Y": 2.57}, "how_its_cells_were_made": "The learned potential PET-MAD-S 1.6 cooled 6 melts of about 99 atoms (starting temperature 4100 to 4500 K) at 91 to 99 K/ps, with its pressure corrected to DFT's, to 45% of their starting temperature, and then to 300 K in a few ps. VASP, in r²SCAN+rVV10 without spin, then relaxed each glass's atoms and volume at 0 K. Springs kept the hot anions from pairing. So fast a quench leaves more disorder than a real glass has, and the composition may really crystallise or unmix.", "cell": "Number 1 of 6. One cell's values scatter about the glass's.", "atoms_in_the_cell": {"O": 68, "P": 10, "Si": 20, "Y": 2}, "structure": {"method": "A learned potential's quench, last relaxed in r²SCAN+rVV10 by our DFT code.", "cubic_cell_side_angstrom": 11.451, "positions_angstrom": {"O": [[0.11, 10.91, 8.54], [0.1, 2.35, 1.33], [2.8, 4.45, 5.92], [4.43, 11.08, 2.15], [7.51, 7.69, 1.25], [7.62, 5.23, 10.29], [2.25, 8.39, 5.11], [10.36, 5.3, 9.0], [5.72, 9.57, 5.88], [2.19, 1.98, 11.4], [5.97, 3.4, 9.28], [5.04, 3.18, 5.49], [7.04, 6.21, 4.39], [8.15, 1.34, 4.71], [9.55, 2.6, 3.01], [3.52, 1.66, 3.75], [7.22, 4.91, 7.49], [5.59, 6.06, 8.64], [0.54, 8.38, 6.99], [7.61, 8.96, 10.3], [6.3, 9.77, 3.28], [0.92, 4.21, 7.64], [0.33, 3.24, 10.1], [9.42, 0.64, 7.01], [3.92, 6.24, 1.39], [4.43, 8.67, 2.01], [2.53, 8.66, 8.76], [6.9, 4.74, 2.3], [6.18, 9.98, 0.77], [2.83, 3.97, 1.66], [1.02, 9.87, 10.63], [3.47, 10.59, 10.29], [11.28, 9.11, 2.26], [0.01, 4.36, 3.1], [7.95, 3.87, 4.5], [4.24, 4.97, 3.76], [10.16, 2.88, 8.07], [4.01, 3.7, 10.71], [10.04, 10.11, 10.35], [10.08, 6.89, 11.21], [11.42, 0.7, 10.72], [5.38, 7.77, 11.15], [1.47, 10.53, 6.26], [2.13, 6.36, 7.34], [8.52, 10.3, 8.35], [9.21, 8.54, 3.72], [2.83, 8.2, 11.4], [8.6, 9.97, 5.89], [0.61, 5.42, 5.48], [7.0, 0.2, 7.01], [5.08, 5.73, 6.22], [5.85, 1.45, 3.53], [11.31, 9.35, 4.81], [4.5, 2.01, 1.19], [0.58, 7.15, 9.36], [9.61, 7.9, 8.83], [0.42, 1.41, 6.78], [4.83, 10.77, 8.11], [4.7, 0.65, 5.93], [11.18, 7.07, 3.8], [2.45, 0.53, 8.27], [4.5, 1.49, 9.64], [6.91, 7.38, 6.84], [9.09, 5.59, 3.04], [10.03, 2.81, 5.44], [1.98, 5.98, 3.19], [9.9, 4.14, 0.8], [3.64, 3.43, 8.21]], "P": [[5.41, 9.88, 2.12], [6.23, 6.12, 7.19], [1.11, 9.1, 5.68], [1.61, 5.1, 6.6], [8.37, 10.96, 6.95], [8.83, 2.58, 4.38], [10.68, 8.54, 3.47], [4.46, 3.04, 9.35], [7.71, 5.18, 3.5], [11.38, 10.77, 10.07]], "Si": [[3.83, 0.12, 9.04], [1.16, 0.14, 7.42], [10.56, 3.48, 2.04], [3.26, 5.29, 2.51], [6.78, 8.52, 0.16], [0.52, 5.7, 3.8], [0.59, 2.16, 11.28], [1.44, 7.64, 8.12], [4.83, 1.75, 4.79], [11.14, 3.94, 8.78], [4.57, 1.2, 2.56], [10.46, 6.78, 9.71], [10.34, 1.95, 6.77], [4.34, 4.6, 5.31], [8.92, 9.21, 9.45], [3.36, 2.93, 0.55], [6.7, 4.86, 9.12], [5.53, 10.9, 6.64], [4.15, 7.67, 0.73], [2.53, 9.28, 10.28]], "Y": [[7.29, 8.45, 4.81], [8.49, 5.76, 0.8]]}}, "density": {"method": "The volume that VASP's r²SCAN+rVV10 gave after the learned potential's quench.", "known_error": "It was 4% from the measured density (root mean square) in 45 oxide glasses and dense films.", "g_per_cm3": 2.36}, "thermal_conductivity": {"method": "Calculated by the harmonic theory of Allen and Feldman, in r²SCAN+rVV10 without spin, by our plane-wave PAW DFT code. That relaxed the cell's atoms again at its volume, to 0.003 eV/Å, and found its force constants by perturbation theory, at 500 eV and Γ. They were interpolated to 4×4×4 wavevectors, with the long-ranged forces of the Born charges. A mode's diffusivity sums its couplings to the others by the heat flux, and we gave that sum's delta function a Gaussian's standard deviation of 1.5 meV, which is four spacings of the lower half of the modes. The modes have Bose–Einstein statistics, and the structure is frozen at every temperature. Anharmonicity, the long free paths of sound waves, any electrons' heat and a film's interfaces are left out.", "known_error": "It usually reads low, and it failed its check on films. For about 55 bulk oxide glasses at room temperature, it gave a median 0.8 of the measured value, and 0.65 to 1.1 for eight in ten. About a quarter of those were measured as diffusivities, which we multiplied by our own heat capacities. For 19 oxide and nitride films the median was 0.8 too, but that range was 0.5 to 1.6, and it predicted the changes between one laboratory's films no better than assuming none. In–Zn and In–Ga–Zn oxides read 0.45 to 0.75, and no oxide of Hf or Zr could be checked. Other temperatures are nearly unchecked, and the cold values can be much lower still, as Si₃N₄'s was at 100 K.", "cautions": ["Some of these results are doubtful; see the notes after them."], "at_300_k_w_per_m_k": 0.745, "along_x_y_and_z_at_300_k_w_per_m_k": [0.63, 0.848, 0.758], "by_temperature_w_per_m_k": {"100 K": 0.409, "150 K": 0.542, "200 K": 0.632, "250 K": 0.697, "300 K": 0.745, "400 K": 0.813, "500 K": 0.856, "600 K": 0.885}, "notes_on_the_results": {"cautions": ["In this cell, some interpolated modes away from Γ are imaginary, and are left out."]}}, "dielectric_response": {"method": "Perturbation theory in r²SCAN+rVV10 by our DFT code, on a shifted 2×2×2 mesh, with the ions' part from the harmonic modes at Γ. One soft mode can dominate that part in a cell.", "known_error": "These weren't themselves checked against measurements. In 356 oxide cells both constants were a median 2% above those of a method in VASP, whose static constant erred by about 25% against measured oxides. That one was 1.6 to 1.8 times too high for five of nine films with much La or Zr, and only 0.4 to 0.6 of the four highest measured constants, those of Nb₂O₅, SrTa₂O₆, LaLuO₃ and a bismuth borate.", "electronic_dielectric_constant": 2.22, "static_dielectric_constant": 4.35, "mean_born_charges_e": {"O": -1.58, "P": 3.49, "Si": 3.27, "Y": 3.63}}, "run_times": ["r²SCAN+rVV10 relaxation, perturbation theory with a field and Allen–Feldman sums in our DFT code (100 atoms): 456 s on 16 vCPUs (AMD EPYC)."]}